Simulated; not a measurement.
{"formula": "LaAsP4", "space_group": "P2_1/m", "property": "band gap under pressure", "method": {"name": "r²SCAN, from cells of slightly less and more volume with the shape and atoms relaxed, at 0 K", "program": "dft", "known_error": "In our tests of r²SCAN on nine mostly stiff crystals without moments, the gap's dE/d ln V was on average 1.0 eV from the measured one and its dE/dP 7 meV per GPa, though a soft crystal's error per GPa can be many times that."}, "caution": "Some of these results are doubtful; see the notes after them.", "values": {"gap_slope_with_pressure_meV_per_GPa": -7.4, "gap_slope_with_log_volume_eV": 0.39, "least_direct_gap_slope_with_log_volume_eV": null, "hydrostatic_bulk_modulus_GPa": 53.2}, "structure": {"cell": {"a": 5.132, "b": 9.862, "c": 5.597, "beta": 102.21}, "sites": [["La", "2e", 0.0085, 0.25, 0.1488], ["As", "2e", 0.7101, 0.25, 0.5921], ["P", "4f", 0.2975, 0.0265, 0.8989], ["P", "4f", 0.3803, 0.0841, 0.5507]], "relaxed_in": "r²SCAN", "starting_structure": "a calculated one, made by putting other elements into a structure from the Materials Project or the Crystallography Open Database and relaxing it with the learned potential PET-OMat"}, "ground_state": {"method": "r²SCAN", "program": "dft", "energy_above_hull_meV_per_atom": 4, "band_gap_eV": 0.27, "magnetic_order": "none"}, "notes_on_the_results": {"notes": ["With 1% less and more volume (steps of 0.01 in ln V), and the shape and atoms relaxed, the pressure changes by +0.53 and −0.53 GPa, which is a bulk modulus of 53.2 GPa. Each 1% of volume changes a by 0.60%, b by 0.13% and c by 0.16%, and the angles too.", "The r²SCAN gap changes by −4 meV when squeezed and by +4 meV when stretched, so dE/d ln V is 0.39 eV and dE/dP is −7.4 meV per GPa.", "The least direct gap changes by +21 meV when squeezed and by −16 meV when stretched. Those make no single slope. The squeezed side alone gives a dE/d ln V of −2.12 eV and the stretched side −1.64, and neither counts as a result.", "A slope of under 1 eV in the volume is within the method's error, so even its sign is unsure.", "The remaining notes are on the crystal's structure and ground state.", "In r²SCAN, a gap as narrow as this crystal's is often half the real one, or less."]}, "run_times": {"this_property": ["r²SCAN relaxation in a fixed cell, 9 runs (12 atoms, 144 k-points): from 9 s (1 step) to 22 s (6 steps) on 16 vCPUs (AMD EPYC), summing to 2.5 min.", "r²SCAN single point with band energies, 3 runs (12 atoms, 84 k-points, bands at 173 k-points): 13 to 19 s each on 16 vCPUs (AMD EPYC), summing to 50 s.", "Together these used 54 vCPU-minutes."]}}